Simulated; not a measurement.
{"formula": "MnRh2Zn", "space_group": "P4/mmm", "property": "altermagnetism and spin splitting", "method": {"name": "r²SCAN", "program": "dft", "known_error": "Its classing of a given order agreed with a second analysis for all 137 antiferromagnets in our tests, so it is as sure as the calculated order and structure."}, "notes": ["In the calculated order, spins are opposed in half of the Mn–Mn pairs at 3.03 Å and in half at 4.23 Å. The real crystal's pattern can be another.", "The remaining notes are on the crystal's structure and ground state.", "r²SCAN can give a metal moments that are too large, or that the real one lacks, and can choose the wrong order."], "values": {"is_altermagnet": false, "largest_spin_moment_within_a_sphere_μB": 3.78}, "structure": {"cell": {"a": 4.229, "c": 3.03}, "sites": [["Mn", "1a", 0, 0, 0], ["Rh", "2e", 0, 0.5, 0.5], ["Zn", "1c", 0.5, 0.5, 0]], "relaxed_in": "r²SCAN", "starting_structure": "a calculated one from the Open Quantum Materials Database"}, "ground_state": {"method": "r²SCAN", "program": "dft", "energy_above_hull_meV_per_atom": 15, "magnetic_order": "antiferromagnetic"}, "notes_on_the_results": {"notes": ["It isn't an altermagnet, since a translation takes one spin's atoms to the other's, which makes the two spins' bands the same at every k-point. None of the orders that were searched is one.", "The remaining notes are on the crystal's structure and ground state.", "The crystal lies 15 meV per atom above another structure of this formula, one from the Materials Project in space group Fm-3m."]}}